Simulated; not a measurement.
{"material": "amorphous Ta₃₉Zr₃₁Hf₃₀ oxide", "family": "amorphous high-κ oxides", "design": {"base": "Ta", "second": "Zr", "second_percent": 31, "third": "Hf", "third_percent": 30, "fourth": null, "fourth_percent": 0, "nitrogen": 0}, "nominal_atomic_percent": {"Hf": 9.39, "O": 68.7, "Ta": 12.21, "Zr": 9.7}, "method": "One cell of this glass, which learned potentials quenched from the melt and DFT then relaxed. One cell's values scatter about the glass's. Springs kept the hot anions from pairing. So fast a quench leaves more disorder than a real glass has, and the composition may really crystallise or unmix. VASP then calculated the cells in r²SCAN+rVV10 at one k-point, without spin. A cell counts as relaxed if no force is over 0.15 eV/Å. A learned potential proposes how the ions follow a strain or a field, and directions in which it slides are pinned. That can leave one cell's modulus a fifth too high. The moduli are Voigt's averages, an upper bound. Neighbours are counted within 1.32 times the cation's usual distance to its three nearest anions, and their means are over the cations. The mean bond length averages each kind of bond's median. The formation energy is from the elements' crystals and molecules, whose runs had their own cutoff and k-meshes, with no correction. The electrons' responses are plain r²SCAN's. The spectrum is of independent electrons on a finer mesh, with the empty bands raised by HSE06's shift. Tauc's line is fitted where α is 30,000 to 200,000 per cm, and no gap is given where it ends well below the cells' lowest transitions. The index is at 633 nm, from ε∞ in a finite field, with that spectrum's dispersion.", "check_against_measurements": {"summary": "Against measurements on dense films and bulk glasses of oxides and oxynitrides, this method's mean error, and its root-mean-square error in a change, were: density 1% low and 5% (45 cases); Young's modulus 18% low and 21% (29 cases); index 1% high and 3% (34 cases); dielectric constant κ 3% low and 37% (76 cases); Tauc gap 13% low and 23% (31 cases, and 1 with no value). Over amorphous materials of all sorts, they were 1% high and 2% for 50 bond lengths, and 1% high and 13% for 53 coordination numbers. No formation energy or thermal conductivity was compared.", "properties": {"density": {"bar": "met", "least_change_taken_as_resolved": "12%"}, "Young's modulus": {"bar": "missed, with an error in a change of 21% (23% among films), against a bar of 11% and 64% for predicting no change", "least_change_taken_as_resolved": "26%"}, "refractive index": {"bar": "missed, with an error in a change of 4.1% among films, against a bar of 3.5% and 19% for predicting no change", "least_change_taken_as_resolved": "7%"}, "dielectric constant κ": {"bar": "missed, with an error in a change of 37% (45% among films), against a bar of 15% and 90% for predicting no change", "least_change_taken_as_resolved": "57%"}, "Tauc gap": {"bar": "missed, with an error in a change of 23%, against a bar of 9% and 39% for predicting no change", "least_change_taken_as_resolved": "26%"}, "mean bond length": {"bar": "missed, with an error in a change of 2.7% among films, against a bar of 2% and 22% for predicting no change", "least_change_taken_as_resolved": "4%"}, "mean coordination number": {"bar": "missed, with an error in a change of 13% (15% among films), against a bar of 10% and 69% for predicting no change", "least_change_taken_as_resolved": "17%"}}}, "known_limit": "In the comparison with measurements, five of nine films with much La or Zr had a calculated κ of 1.6 to 1.8 times the measured one, though two of LaLuO₃ had a third too little. So a rise in κ that comes from adding either may not be real.", "atoms_in_the_cell": {"Hf": 9, "O": 68, "Ta": 12, "Zr": 10}, "density_g_per_cm3": 7.299, "youngs_modulus_gpa": 92.082, "mean_coordination": 5.935, "mean_bond_length_angstrom": 2.041, "formation_energy_ev_per_atom": -3.394, "bulk_modulus_gpa": 86.103, "shear_modulus_gpa": 34.833, "failures": [], "structure_from_the_learned_potential": {"cubic_cell_side_angstrom": 11.003, "positions_angstrom": {"Hf": [[7.286, 1.529, 9.144], [6.463, 7.089, 8.433], [2.871, 8.186, 9.357], [1.699, 1.106, 2.561], [4.434, 0.061, 10.421], [9.351, 7.48, 2.674], [1.965, 2.787, 10.685], [9.499, 0.003, 4.301], [9.854, 3.184, 4.005]], "O": [[4.897, 8.274, 8.879], [8.134, 4.247, 3.291], [9.36, 3.949, 7.682], [6.987, 4.615, 5.616], [10.323, 10.589, 10.818], [10.799, 7.989, 1.099], [7.77, 10.673, 5.401], [2.533, 3.229, 6.786], [5.312, 7.034, 4.657], [9.079, 1.342, 8.293], [10.258, 7.202, 9.661], [1.289, 10.281, 2.119], [10.408, 5.057, 4.594], [8.334, 8.486, 1.157], [4.909, 4.431, 3.065], [7.15, 3.525, 9.282], [0.727, 5.205, 9.397], [7.493, 6.207, 1.727], [8.926, 9.112, 3.849], [10.808, 10.083, 5.495], [2.307, 6.673, 5.282], [9.485, 9.49, 8.374], [8.54, 1.878, 4.648], [8.253, 1.39, 10.874], [10.413, 7.463, 6.55], [5.275, 0.122, 6.169], [5.98, 9.583, 0.456], [3.362, 9.286, 0.398], [1.554, 4.552, 0.947], [3.803, 8.887, 6.171], [5.998, 10.954, 8.856], [5.44, 1.928, 10.592], [0.826, 2.784, 8.993], [10.016, 5.654, 1.935], [6.472, 8.547, 6.887], [0.199, 7.57, 3.676], [6.954, 2.333, 7.093], [10.989, 1.515, 3.502], [10.755, 2.573, 5.87], [0.611, 1.789, 0.868], [7.542, 8.148, 9.801], [1.872, 7.287, 10.888], [0.701, 5.307, 6.861], [4.263, 4.545, 0.717], [6.04, 6.228, 10.367], [7.904, 6.967, 4.175], [6.18, 1.736, 3.215], [9.355, 4.883, 10.635], [3.304, 9.006, 3.225], [3.438, 3.722, 9.466], [5.242, 7.616, 1.798], [5.952, 9.628, 3.55], [2.354, 4.104, 3.911], [4.474, 0.384, 1.595], [0.488, 0.41, 7.679], [5.747, 5.159, 8.056], [1.359, 8.708, 8.171], [2.635, 1.176, 4.368], [6.74, 3.761, 0.866], [3.07, 2.589, 1.82], [2.704, 6.6, 2.519], [8.135, 6.134, 7.744], [4.9, 2.76, 5.306], [9.516, 2.911, 1.804], [2.812, 1.083, 10.457], [9.099, 0.124, 2.305], [3.528, 10.242, 8.678], [3.114, 6.475, 8.385]], "Ta": [[10.98, 9.641, 7.321], [3.105, 2.816, 5.105], [6.676, 7.614, 0.567], [8.496, 4.431, 1.237], [3.077, 4.793, 2.202], [9.768, 1.033, 0.889], [0.365, 6.485, 5.235], [10.639, 2.133, 7.659], [7.41, 4.225, 7.393], [3.647, 7.816, 4.702], [4.862, 9.564, 2.036], [5.014, 9.871, 7.497]], "Zr": [[1.801, 8.424, 1.642], [5.237, 2.5, 1.735], [7.177, 8.765, 4.89], [10.178, 5.861, 8.111], [0.155, 6.005, 0.202], [2.248, 4.762, 8.135], [6.592, 5.39, 3.812], [6.544, 1.448, 5.194], [5.364, 4.249, 10.06], [9.453, 8.862, 10.375]]}}, "structure_relaxed_by_dft": {"cubic_cell_side_angstrom": 10.955, "positions_angstrom": {"Hf": [[7.191, 1.48, 9.136], [6.488, 7.115, 8.41], [2.869, 8.131, 9.368], [1.844, 1.12, 2.365], [4.284, 0.055, 10.366], [9.317, 7.457, 2.692], [1.855, 2.892, 10.57], [9.599, 0.021, 4.272], [9.823, 3.149, 3.882]], "O": [[4.883, 8.255, 8.874], [8.071, 4.216, 3.218], [9.259, 3.828, 7.64], [6.953, 4.603, 5.583], [10.335, 10.555, 10.776], [10.779, 7.961, 1.161], [7.907, 10.636, 5.454], [2.681, 3.214, 6.746], [5.169, 6.852, 4.608], [8.972, 1.259, 8.264], [10.261, 7.155, 9.66], [1.258, 10.263, 2.046], [10.34, 4.953, 4.613], [8.32, 8.488, 1.174], [4.951, 4.328, 2.888], [7.029, 3.473, 9.241], [0.816, 5.038, 9.503], [7.426, 6.229, 1.721], [8.975, 9.078, 3.856], [10.888, 9.968, 5.433], [2.245, 6.58, 5.428], [9.418, 9.411, 8.319], [8.516, 1.861, 4.533], [8.213, 1.326, 10.843], [10.324, 7.4, 6.587], [5.296, 0.081, 6.096], [5.948, 9.712, 0.54], [3.329, 9.262, 0.338], [1.515, 4.568, 1.054], [3.781, 8.792, 6.095], [5.858, 10.922, 8.8], [5.401, 1.839, 10.646], [0.833, 2.731, 8.811], [9.928, 5.612, 1.917], [6.444, 8.52, 6.87], [0.185, 7.458, 3.731], [6.882, 2.3, 7.042], [0.035, 1.511, 3.318], [10.697, 2.392, 5.768], [0.595, 1.852, 0.813], [7.498, 8.263, 9.778], [1.901, 7.214, 10.922], [0.609, 5.198, 6.946], [4.165, 5.1, 0.597], [6.155, 6.267, 10.321], [7.854, 6.954, 4.175], [6.225, 1.478, 3.105], [9.284, 4.891, 10.5], [3.302, 9.043, 3.239], [3.43, 3.725, 9.478], [5.187, 7.706, 1.795], [5.998, 9.617, 3.627], [2.454, 4.129, 3.904], [4.127, 0.404, 1.68], [0.44, 0.31, 7.657], [5.698, 5.197, 8.038], [1.334, 8.602, 8.195], [2.64, 1.195, 4.22], [6.626, 3.806, 0.812], [3.144, 2.754, 1.659], [2.738, 6.661, 2.733], [8.116, 6.063, 7.789], [4.971, 2.741, 5.091], [9.419, 2.918, 1.715], [2.713, 1.154, 10.414], [9.029, 0.074, 2.311], [3.426, 10.168, 8.615], [3.124, 6.424, 8.397]], "Ta": [[10.928, 9.473, 7.263], [3.153, 2.794, 5.026], [6.65, 7.698, 0.578], [8.405, 4.459, 1.172], [3.13, 4.87, 2.134], [9.734, 1.024, 0.93], [0.322, 6.393, 5.294], [10.542, 2.015, 7.581], [7.325, 4.172, 7.366], [3.537, 7.674, 4.623], [4.877, 9.635, 2.146], [4.913, 9.798, 7.428]], "Zr": [[1.835, 8.423, 1.661], [5.265, 2.413, 1.745], [7.253, 8.779, 4.941], [10.089, 5.667, 8.255], [0.186, 6.001, 0.264], [2.273, 4.726, 8.059], [6.551, 5.372, 3.785], [6.574, 1.386, 5.133], [5.306, 4.366, 10.034], [9.451, 8.855, 10.32]]}}, "run_times": ["melt and quench on the learned potential PET-MAD-S 1.6 (with VASP's single points, to correct its pressure), 6 runs (99 atoms): 5,233 to 12,994 s each on 4 vCPUs (AMD EPYC, Intel Xeon).", "r²SCAN+rVV10 relaxation in VASP, 6 runs (99 atoms): 618 to 1,696 s each on 16 vCPUs (AMD EPYC).", "r²SCAN response to a field in VASP, 4 runs (99 atoms): 1,136 to 3,848 s each on 16 vCPUs (AMD EPYC, Intel Xeon).", "r²SCAN+rVV10 force constants in VASP, 4 runs (99 atoms): 610 to 996 s each on 16 vCPUs (AMD EPYC).", "r²SCAN+rVV10 elastic constants in VASP, 6 runs (99 atoms): 820 to 2,060 s each on 16 vCPUs (AMD EPYC, Intel Xeon).", "HSE06 levels in VASP, 4 runs (99 atoms): 171 to 573 s each on 16 vCPUs (AMD EPYC, Intel Xeon).", "r²SCAN optical spectrum in VASP, 4 runs (99 atoms): 752 to 1,386 s each on 16 vCPUs (AMD EPYC)."]}